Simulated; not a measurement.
{"formula": "Tl2Al2O(PO4)2", "space_group": "P-1", "property": "Bader charges", "method": {"name": "r²SCAN, with Bader's analysis of the density", "program": "our DFT code", "known_error": "In our tests on over 100 crystals, our DFT code's and VASP's mean charges of an element differed by 0.01 e in the median, and by about 0.3 e at most, in perchlorates, where our DFT code's match a calculation with all the electrons."}, "notes": ["Sites are numbered by element in the order of the structure's list, and are given only where an element's atoms differ by 0.05 e or more.", "A Bader charge is not an oxidation state: in a salt it's usually smaller, and in an alloy it also counts how the atoms share the space.", "Our own script averages the atoms' charges, and gives any maximum of the density on a bond between two like atoms of a non-metal or metalloid to those atoms.", "The values leave out spin–orbit coupling.", "The remaining notes are on the crystal's structure and ground state.", "The gap in r²SCAN is typically 20 to 30% too narrow, by our tests.", "With spin–orbit coupling a gap in r²SCAN is usually too narrow, so it needn't be nearer the real one than the gap without."], "values": {"mean_charges_e": {"Tl": 0.83, "Al": 2.59, "P": 3.89, "O": -1.62}, "charges_of_unlike_sites_e": {"O1": -1.68, "O2": -1.64, "O3": -1.64, "O4": -1.53, "O5": -1.65}, "mean_basin_volumes_Å3": {"Tl": 31.5, "Al": 3.5, "P": 2.7, "O": 17.2}}, "structure": {"cell": {"a": 4.882, "b": 7.2, "c": 7.744, "alpha": 100.87, "beta": 108.07, "gamma": 109.55}, "sites": [["Tl", "2i", 0.1722, 0.8013, 0.6166], ["Al", "2i", 0.1675, 0.2382, 0.9828], ["P", "2i", 0.3935, 0.6769, 0.233], ["O", "1a", 0, 0, 0], ["O", "2i", 0.0825, 0.7055, 0.2], ["O", "2i", 0.3136, 0.4429, 0.201], ["O", "2i", 0.3631, 0.1876, 0.5668], ["O", "2i", 0.5057, 0.7399, 0.0779]], "relaxed_in": "r²SCAN", "starting_structure": "a calculated one from the Open Quantum Materials Database"}, "ground_state": {"method": "r²SCAN", "program": "our DFT code", "energy_above_hull_meV_per_atom": 18, "magnetic_order": "none"}, "run_times": {"this_property": ["Our DFT code, r²SCAN single point with Bader charges (15 atoms, 200 k-points): 28 s on 16 vCPUs (Intel Xeon)."]}}